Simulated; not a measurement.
{"formula": "Cu2GeSiAs4", "space_group": "I-4", "property": "plasma frequency and Fermi velocity", "method": {"name": "r²SCAN", "program": "The DFT code and BoltzTraP2 26.3.1", "known_error": "In our tests on 28 metals, its plasma frequencies missed the measured ones by 13% in the median and were mostly too high, most of all in the magnets Fe and FeSn, at 1.7 and 2.6 times the measured."}, "notes": ["BoltzTraP2 interpolated the bands from 179 irreducible k-points. The sums over the Fermi surface are at 300 K, without spin–orbit coupling. The plasma frequency is Drude's, unscreened. All electrons are taken to have one mean free path λ, which isn't calculated. Correlations that make electrons heavier are left out."], "structure": {"cell": {"a": 5.553, "c": 10.791}, "sites": [["Cu", "2a", 0, 0, 0], ["Cu", "2c", 0, 0.5, 0.25], ["Ge", "2b", 0, 0, 0.5], ["Si", "2d", 0, 0.5, 0.75], ["As", "8g", 0.2402, 0.2431, 0.1282]], "relaxed_in": "r²SCAN", "starting_structure": "a calculated one from the Open Quantum Materials Database"}, "values": {"plasma_frequency_eV": 3.89, "rms_fermi_velocity_1e5_m_per_s": 4.76, "resistivity_times_mean_free_path_1e-16_ohm_m2": 17.8, "lowest_plasma_frequency_eV": 3.78, "highest_plasma_frequency_eV": 4.12, "resistivity_times_mean_free_path_along_best_axis_1e-16_ohm_m2": 16.3, "resistivity_times_mean_free_path_along_worst_axis_1e-16_ohm_m2": 18.7}, "ground_state": {"method": "r²SCAN", "program": "dft", "energy_above_hull_meV_per_atom": 40, "magnetic_order": "none"}, "notes_on_the_results": {"notes": ["The plasma frequency is 3.78 eV in the ab plane and 4.12 along c, with a root mean square of 3.89. On their own k-mesh, these sums have 0.53 states per eV and atom at the Fermi level.", "The resistivity times λ is 18.7 × 10⁻¹⁶ Ω m² in the ab plane and 16.3 along c, with a harmonic mean of 17.8."]}, "run_times": {"this_property": ["r²SCAN single point with band energies (8 atoms, 245 k-points, bands at 67 k-points): 14 s on 4 vCPUs (AMD EPYC).", "r²SCAN single point with band energies, 2 runs (8 atoms, 245 k-points): 11 s (bands at 179 k-points) and 16 s (bands at 320 k-points) on 16 vCPUs (AMD EPYC).", "BoltzTraP2, band interpolation and Boltzmann transport, 2 runs (8 atoms, 4 bands): 4 s (179 irreducible k-points) and 6 s (67 irreducible k-points) on 4 vCPUs (AMD EPYC).", "Together these used 8.8 vCPU-minutes."]}}